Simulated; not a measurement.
{"formula": "BaSrO2", "space_group": "R-3m", "property": "point defect", "of": {"defect": "Sr on Ba's site"}, "method": {"name": "HSE06 supercell at one k-point, with the atoms held where r²SCAN left them after a search in PBEsol, and corrected for its size", "program": "VASP 6.6.1, with our DFT code for the band gap and the permittivities, and pydefect 0.10.1 for the correction", "known_error": "This sort of defect wasn't checked systematically, but donors' levels deeper than 0.1 eV were 0.3 eV from measured ones on average, and anion vacancies' 0.5 eV."}, "notes": ["Charges from +2 to −2 were calculated, in a supercell of 48 atoms whose images lie 10.0 Å apart. There, at one mean-value k-point, away from Γ, VASP relaxed 17 defect structures with PBEsol, and then, with r²SCAN, the best at each charge that the defect held. A relaxation stops, often at its first step in the second functional, once it is predicted to gain under 4 meV more in the first or 8 meV in the second, and that gain is counted. One that runs out of steps may have up to 50 meV left. The size correction (after Kumagai and Oba) uses a static permittivity of 28 to 29 by axis.", "An electron that might trap itself beside it wasn't sought.", "The remaining notes are on the crystal's structure and ground state.", "The gap in r²SCAN is typically 20 to 30% too narrow, by our tests."], "caution": "Some of these results are doubtful; see the notes after them.", "values": {"stable_charges": null, "transition_levels": null}, "structure": {"cell": {"a": 3.775, "c": 18.621}, "sites": [["Ba", "3a", 0, 0, 0], ["Sr", "3b", 0, 0, 0.5], ["O", "6c", 0, 0, 0.2448]], "relaxed_in": "r²SCAN", "starting_structure": "a calculated one from the Materials Project"}, "ground_state": {"method": "r²SCAN", "program": "our DFT code", "energy_above_hull_meV_per_atom": 23, "magnetic_order": "none"}, "notes_on_the_results": {"notes": ["VASP then ran HSE06 on three of the defect's structures and on the perfect cell, with the atoms held. Those are the states that were stable in r²SCAN or might become so, and the hybrid hasn't tested any other charge. The valence-band top is the perfect cell's highest level, moved by r²SCAN's step from its k-point to the true top, and the gap of 4.0 eV is HSE06's by our DFT code.", "Its levels in HSE06 aren't settled, since the study in r²SCAN, with self-interaction taken out, traps a hole on it, and the hybrid binds it less than that study does, and by under 0.6 eV if at all, on a structure from that study.", "Counting from the valence-band top, the study from r²SCAN's energies, in the same gap, has (+1/0) at 0.48 eV. That study's energy at a charge of +1 isn't plain r²SCAN's, whose self-interaction tends to spread a carrier. The trapped hole's energy is taken from its orbital, as calculated in the same structure without that carrier. Not all of that study's levels are settled.", "These further numbers aren't settled. By HSE06's own states, at +2, +1 and 0, (+2/+1) lies 0.00 eV above the valence-band top, and (+1/0) lies 0.22 eV above the valence-band top. The energy of so spread a hole depends on the cell. At its one k-point, the perfect crystal's highest filled level lies 0.11 eV below the valence-band top, and the hole gains up to 0.14 eV by exchange with itself.", "The remaining notes are on the crystal's structure and ground state.", "Learned potentials relaxed some other structures of this formula and put them higher, and DFT didn't calculate them, so one may still be lower."]}, "run_times": {"this_property": ["Our DFT code, r²SCAN single point (4 atoms, 108 k-points): 3 s on 4 vCPUs (Intel Xeon 6975P-C).", "Our DFT code, HSE06 single point (4 atoms, 64 k-points): 4 s on 16 vCPUs (AMD EPYC).", "Our DFT code, r²SCAN single point with band energies (4 atoms, 256 k-points, bands at 4 k-points): 4 s on 4 vCPUs (AMD EPYC 9R45).", "Our DFT code, r²SCAN DFPT Γ-point phonons, permittivity and Born charges with their ground state (4 atoms, 108 k-points, further k-points of its own for the field's response): 30 s on 4 vCPUs (Intel Xeon Platinum 8259CL).", "pydefect, finite-size charge corrections, 18 runs: 2 to 5 s each on 4 vCPUs, summing to 47 s.", "Its runs, timed or not, include those on the perfect crystal, and the semilocal search for the defect's structures."]}}